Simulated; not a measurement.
{"formula": "BaCa2PbCl8", "space_group": "P2/m", "property": "relaxed structure and formation energy", "method": {"name": "r²SCAN+rVV10", "program": "dft"}, "notes": ["The values with spin–orbit coupling rest on a further run, with no atom moved. All the others leave it out. In our tests on four compounds of Pb, formation energies lay 0.12 eV per atom below measured enthalpies on average without the coupling, and 0.03 below with it.", "The hull is built from a list of measured and predicted phases of these elements, in the same method. Most of those were relaxed by a learned potential and then loosely by DFT, which in a few left the potential's cell as it was.", "Without spin–orbit coupling, which lowers free atoms of Tl, Pb, Bi and Po, the cohesive energy is too high.", "A label such as Cl1 counts that element's sites, in the structure's order.", "The formation energy is relative to bcc Ba, fcc Ca, fcc Pb and Cl₂ molecules.", "Our list of phases has no other structure of this formula, so none was compared.", "Without spin–orbit coupling, the gap in r²SCAN+rVV10 of a halide of Tl or Pb is typically about 10% too narrow.", "With spin–orbit coupling a gap in r²SCAN+rVV10 is usually too narrow, so it needn't be nearer the real one than the gap without."], "structure": {"cell": {"a": 6.528, "b": 8.654, "c": 6.506, "beta": 90.71}, "sites": [["Ba", "1a", 0, 0, 0], ["Ca", "2l", 0.5, 0.2546, 0.5], ["Pb", "1b", 0, 0.5, 0], ["Cl", "2m", 0.2715, 0, 0.6227], ["Cl", "2n", 0.2662, 0.5, 0.6413], ["Cl", "4o", 0.2663, 0.2622, 0.1528]], "relaxed_in": "r²SCAN+rVV10", "before_relaxation": {"source": "a calculated one from the Alexandria database", "space_group": "P2/m", "cell": {"a": 6.63, "b": 8.783, "c": 6.772, "beta": 90.22}, "sites": [["Ba", "1a", 0, 0, 0], ["Ca", "2l", 0.5, 0.2546, 0.5], ["Pb", "1b", 0, 0.5, 0], ["Cl", "2m", 0.2925, 0, 0.6479], ["Cl", "2n", 0.2863, 0.5, 0.6636], ["Cl", "4o", 0.2421, 0.262, 0.1801]]}}, "values": {"formation_energy_eV_per_atom": -2.453, "energy_above_hull_meV_per_atom": 74, "cohesive_energy_eV_per_atom": 4.14, "band_gap_eV": 4.71, "gap_is_direct": false, "least_direct_gap_eV": 4.77, "density_g_per_cm3": 3.2, "volume_Å3_per_atom": 30.63, "magnetic_order": "none", "formation_energy_with_spin_orbit_eV_per_atom": -2.427, "band_gap_with_spin_orbit_eV": 3.88, "least_direct_gap_with_spin_orbit_eV": 3.94, "dimensions_of_bonding": 3, "is_polar": false, "nearest_neighbours_Å": {"Ca–Cl": 2.71, "Pb–Cl": 2.86, "Ba–Cl": 3.02}, "neighbours": {"Ba": "6 Cl (4 at 3.02 and 2 at 3.05 Å) [BaCl₆ octahedron, angles 83 to 97°]", "Ca": "6 Cl (2 at 2.71 and 4 at 2.78 Å) [CaCl₆ octahedron, angles 75 to 102°]", "Pb": "6 Cl (4 at 2.86 and 2 at 2.93 Å) [PbCl₆ octahedron, angles 85 to 95°]", "Cl1": "2 Ca at 2.78 Å and 1 Ba at 3.05 Å", "Cl2": "2 Ca at 2.78 Å and 1 Pb at 2.93 Å", "Cl3": "1 Ca at 2.71 Å, 1 Pb at 2.86 Å and 1 Ba at 3.02 Å"}, "lowest_mixture_of_other_formulas": [{"formula": "CaCl2", "space_group": "Pbca", "share_of_atoms": 0.5, "formation_energy_eV_per_atom": -2.808, "structure_is_by_analogy": true}, {"formula": "BaCl2", "space_group": "Pnma", "share_of_atoms": 0.25, "formation_energy_eV_per_atom": -3.03, "structure_is_from": "the Materials Project"}, {"formula": "PbCl2", "space_group": "Pnma", "share_of_atoms": 0.25, "formation_energy_eV_per_atom": -1.464, "structure_is_from": "the Materials Project"}], "energy_above_that_mixture_meV_per_atom": 74}, "notes_on_the_results": {"notes": ["DFT reaches this structure both by itself and after a learned potential has taken the relaxation's first steps. No distortion of lower symmetry was looked for, except any that an order of spins or orbitals brings, so the crystal may be unstable against one.", "Through its 6 Cl, Ba shares edges with 2 Pb, and corners with 8 Ca. Through its 6 Cl, Ca shares edges with 2 Ca, and corners with 4 Ba and 4 Pb. Through its 6 Cl, Pb shares edges with 2 Ba, and corners with 8 Ca.", "The CaCl₂ in the mixture lies 10 meV per atom below a measured form, which is in space group Pnnm (COD 1011280).", "No moments survive from a start with parallel spins.", "The band gap is indirect, from the zone-boundary point k = (0.5, 0.5, 0) to the zone-boundary point k = (0, 0, 0.5). The least direct gap lies at the zone-boundary point k = (0.5, 0.5, 0). Here k is in the reciprocal axes of the conventional cell."], "on_the_method": {"known_error": "On compounds with a large volume per atom in our tests, it missed measured formation enthalpies by 0.06 eV per atom and volumes by 1.7% on average. Its competing phases and elements may have used any of our builds. Put on one zero, their energies agreed within 0.13 meV per atom in nine of ten, but about one magnetic run in fifty ended in another state."}}, "run_times": {"relaxation_and_ground_state": ["The learned potential PET-MAD, first guess at the structure, which DFT may not use (12 atoms): 12 s on 4 vCPUs (Intel Xeon).", "r²SCAN+rVV10 single point, 3 runs (12 atoms): from 10 s (3×3×3 k-mesh) to 22 s (24 k-points, spin-polarised) on 4 vCPUs (Intel Xeon), summing to 52 s.", "r²SCAN+rVV10 single point (12 atoms, 96 k-points): 11 s on 16 vCPUs (Intel Xeon).", "r²SCAN+rVV10 relaxation, 2 runs (12 atoms): 5 s (3×3×3 k-mesh, 5 steps) and 12 s (24 k-points, 7 steps) on 16 vCPUs (Intel Xeon).", "r²SCAN+rVV10 single point with band energies, 2 runs (12 atoms, 36 k-points): 17 s (bands at 51 k-points) and 21 s (bands at 89 k-points) on 16 vCPUs.", "r²SCAN+rVV10 single point with band energies (12 atoms, 36 k-points, bands at 10 k-points): 15 s on 4 vCPUs (Intel Xeon).", "r²SCAN+rVV10+SOC single point with band energies, 2 runs (12 atoms, 3×3×3 k-mesh): 26 s (with a search for the band edges over many further k-points) and 29 s (bands at 11 k-points) on 16 vCPUs (Intel Xeon).", "Together these used 38 vCPU-minutes."]}}